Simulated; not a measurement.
{"formula": "LaIr4Zn8", "space_group": "I4/mmm", "property": "Bader charges", "method": {"name": "r²SCAN, with Bader's analysis of the density", "program": "our DFT code", "known_error": "In our tests on over 100 crystals, our DFT code's and VASP's mean charges of an element differed by 0.01 e in the median, and by about 0.3 e at most, in perchlorates, where our DFT code's match a calculation with all the electrons."}, "notes": ["A Bader charge is not an oxidation state: in a salt it's usually smaller, and in an alloy it also counts how the atoms share the space.", "Our own script averages the atoms' charges, and gives any maximum of the density on a bond between two like atoms of a non-metal or metalloid to those atoms.", "Electrons between the atoms, as in an electride, count as an atom's unless the density has a maximum there.", "The values leave out spin–orbit coupling."], "structure": {"cell": {"a": 8.589, "c": 5.581}, "sites": [["La", "2a", 0, 0, 0], ["Ir", "8f", 0.25, 0.25, 0.25], ["Zn", "8i", 0.3426, 0, 0], ["Zn", "8j", 0.2694, 0.5, 0]], "relaxed_in": "r²SCAN", "starting_structure": "a calculated one from the Alexandria database"}, "values": {"mean_charges_e": {"La": 1.58, "Ir": -1.01, "Zn": 0.31}, "mean_basin_volumes_Å3": {"La": 20.0, "Ir": 20.3, "Zn": 13.1}}, "ground_state": {"method": "r²SCAN", "program": "our DFT code", "energy_above_hull_meV_per_atom": 46, "magnetic_order": "none"}, "run_times": {"this_property": ["Our DFT code, r²SCAN single point with Bader charges (13 atoms, 500 k-points): 47 s on 4 vCPUs (AMD EPYC)."]}}